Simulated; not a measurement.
{"formula": "CsAuBr3", "space_group": "I4/mmm", "property": "relaxed structure and formation energy", "method": {"name": "r²SCAN+rVV10", "program": "dft", "known_error": "On compounds with a large volume per atom in our tests, it missed measured formation enthalpies by 0.06 eV per atom and volumes by 1.7% on average. Its competing phases and elements may have used one too. Put on one zero, their energies agreed within 0.13 meV per atom in nine of ten, but about one magnetic run in fifty ended in another state."}, "notes": ["A learned potential took the relaxation's first steps, and DFT finished it. No distortion of lower symmetry was looked for, except any that an order of spins or orbitals brings, so the crystal may be unstable against one.", "The values with spin–orbit coupling rest on a further run, with no atom moved. All the others leave it out.", "The hull is built from a list of measured and predicted phases of these elements, in the same method. Most of those were relaxed by a learned potential and then loosely by DFT, which in a few left the potential's cell as it was.", "In our tests the cohesive energies of 22 transition metals missed by 0.4 eV per atom on average, and a compound carries its elements' errors in proportion.", "A label such as Au1 counts that element's sites, in the structure's order.", "The formation energy is relative to bcc Cs, fcc Au and solid Br₂."], "caution": "Some of these results are doubtful; see the notes after them.", "values": {"formation_energy_eV_per_atom": -1.028, "energy_above_hull_meV_per_atom": 0, "cohesive_energy_eV_per_atom": 2.83, "band_gap_eV": 0.42, "gap_is_direct": false, "least_direct_gap_eV": 0.46, "density_g_per_cm3": 5.7, "volume_Å3_per_atom": 33.19, "magnetic_order": "none", "formation_energy_with_spin_orbit_eV_per_atom": -1.021, "band_gap_with_spin_orbit_eV": 0.4, "least_direct_gap_with_spin_orbit_eV": 0.45, "dimensions_of_bonding": 3, "is_polar": false, "nearest_neighbours_Å": {"Au–Br": 2.45, "Cs–Br": 3.86}, "neighbours": {"Cs": "12 Br (4 at 3.86 and 8 at 3.92 Å) [CsBr₁₂ cuboctahedron]", "Au1": "6 Br (2 at 2.45 and 4 at 2.94 Å, the nearest two 180° apart)", "Au2": "6 Br (4 at 2.49 and 2 at 3.18 Å) [AuBr₄ square]", "Br1": "2 Au at 2.45 and 3.18 Å (180° apart) and 4 Cs at 3.86 Å", "Br2": "2 Au at 2.49 and 2.94 Å (180° apart) and 4 Cs at 3.92 Å"}, "lowest_mixture_of_other_formulas": [{"formula": "CsAuBr4", "space_group": "P2_1/c", "share_of_atoms": 0.8, "formation_energy_eV_per_atom": -0.882, "structure_is_by_analogy": true}, {"formula": "CsBr", "space_group": "Pm-3m", "share_of_atoms": 0.133, "formation_energy_eV_per_atom": -2.06, "structure_is_from": "the Materials Project"}, {"formula": "Au", "share_of_atoms": 0.067}], "energy_above_that_mixture_meV_per_atom": -47}, "measured": ["The measured pressure of the first change of structure is about 9 GPa, to a phase with single-valent gold (quoted by Naumov et al., arXiv:1909.06874, 2019).", "Measured: band gap 1.6 eV.", "Measured: band gap 1.6 eV (optical measurement).", "Measured: optical gap 1.6 eV (distorted perovskite, optical reflectivity)."], "structure": {"cell": {"a": 7.677, "c": 11.26}, "sites": [["Cs", "4d", 0, 0.5, 0.25], ["Au", "2a", 0, 0, 0], ["Au", "2b", 0, 0, 0.5], ["Br", "4e", 0, 0, 0.2174], ["Br", "8h", 0.2704, 0.2704, 0]], "relaxed_in": "r²SCAN+rVV10", "before_relaxation": {"source": "a calculated one from the Materials Project", "space_group": "I4/mmm", "cell": {"a": 7.81, "c": 11.461}, "sites": [["Cs", "4d", 0, 0.5, 0.25], ["Au", "2a", 0, 0, 0], ["Au", "2b", 0, 0, 0.5], ["Br", "4e", 0, 0, 0.2131], ["Br", "8h", 0.2746, 0.2746, 0]]}}, "notes_on_the_results": {"notes": ["With a gap as narrow as this crystal's, r²SCAN+rVV10 can put the wrong valley lowest, as it does in Ge.", "Through its 6 Br, each Au shares corners with 6 Au (Au–Br–Au 180°). That count leaves out Cs.", "Another structure of this formula, one built by analogy with a form of RbAuBr₃, in space group C2/m, lies 1 meV per atom above the crystal, which counts as a tie, and has nearly the same volume.", "The relaxed crystal is itself among the listed phases, one from the Materials Project, and the Materials Project or the COD lists a sample in its space group.", "No moments survive from a start with parallel spins.", "The band gap is indirect, from a point near k = (0.4, 0, 0) to a point near k = (0.49, 0, 0.08). At their nearest, the two edges' k-points lie 0.09 Å⁻¹ apart. The least direct gap lies at a point near k = (0.45, 0, 0.03). Here k is in the reciprocal axes of the conventional cell.", "In r²SCAN+rVV10, a gap as narrow as this crystal's is often half the real one, or less."]}, "run_times": {"relaxation_and_ground_state": ["r²SCAN+rVV10 single point, 4 runs (10 atoms): from 7 s (3×3×3 k-mesh, spin-polarised) to 11 s (128 k-points) on 4 vCPUs (AMD EPYC), summing to 34 s.", "r²SCAN+rVV10 relaxation (10 atoms, 3×3×3 k-mesh, 6 steps): 15 s on 4 vCPUs (AMD EPYC).", "r²SCAN+rVV10 relaxation (10 atoms, 75 k-points, 4 steps): 8 s on 16 vCPUs (AMD EPYC).", "r²SCAN+rVV10 single point with band energies (10 atoms, 75 k-points, bands at 60 k-points): 8 s on 16 vCPUs (AMD EPYC).", "r²SCAN+rVV10 single point with band energies, 3 runs (10 atoms, 75 k-points): from 8 s (bands at 11 k-points) to 12 s (bands at 33 k-points) on 4 vCPUs (AMD EPYC), summing to 31 s.", "r²SCAN+rVV10+SOC single point with band energies (10 atoms, 75 k-points, bands at 12 k-points): 9 s on 16 vCPUs (AMD EPYC).", "Together these used 12 vCPU-minutes."]}}